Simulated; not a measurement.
{"formula": "C17H15N3", "space_group": "P-1", "property": "orbital make-up of the electronic states", "method": {"name": "r²SCAN+rVV10, with Löwdin's projections of the states", "program": "our DFT code", "known_error": "In our tests on 61 crystals, our DFT code and VASP agreed within 0.05 eV on a centre and 1 point on a share nine times in ten, but another choice of orbitals often changes a share by 10 to 60% of itself, and typically moves a centre by 0.1 eV, or by 0.3 for an early metal's d and 0.7 for a metal's p."}, "notes": ["Our DFT code projects the states on free atoms' orbitals, made orthogonal by Löwdin's method, and our own script averages over energy, so counts and shares are approximate.", "A shell's centre is the mean energy of the middle 80% of its filled states, over all its element's atoms, and its marks are the means around their 10% and 90% points. Its count includes its share of the bonds, so a formally empty shell has one too.", "What a shell has below the lowest energy that is counted, as in the 2s bands of N, O and F, is left out, so its count can be short.", "Energies are from the valence-band top, and states are counted down to −12 eV. A shell may have gaps between its marks, so its centre is a mean and needn't be a level. Weight in a distant band can pull a mark far out, and the centre too.", "The shares of the highest filled and the lowest empty state are means over any states that are degenerate with them. Those within 0.3 eV can differ, since a flatter band nearby can outweigh that state.", "The rest of the states lies in shells that aren't named, such as most elements' outer s, or in no orbital, as between the atoms.", "The remaining notes are on the crystal's structure and ground state.", "In a crystal of molecules, the gap in r²SCAN+rVV10 was typically 35 to 45% narrower than by G₀W₀ in our tests."], "structure": {"cell": {"a": 8.016, "b": 9.145, "c": 9.998, "alpha": 109.28, "beta": 103.14, "gamma": 106.73}, "sites": [["C", "2i", 0.006, 0.2693, 0.0136], ["C", "2i", 0.0601, 0.3947, 0.6929], ["C", "2i", 0.0823, 0.046, 0.7969], ["C", "2i", 0.0901, 1.003, 0.1839], ["C", "2i", 0.1144, 0.5496, 0.8124], ["C", "2i", 0.1205, 0.7282, 0.3575], ["C", "2i", 0.1299, 0.8936, 0.0746], ["C", "2i", 0.183, 0.3173, 0.9987], ["C", "2i", 0.1965, 0.358, 0.6189], ["C", "2i", 0.1972, 0.535, 0.1749], ["C", "2i", 0.2214, 0.2042, 0.8892], ["C", "2i", 0.2471, 0.6962, 0.2909], ["C", "2i", 0.2592, 0.4722, 0.5408], ["C", "2i", 0.3102, 0.6747, 0.8758], ["C", "2i", 0.3545, 0.7559, 0.7687], ["C", "2i", 0.409, 0.648, 0.6479], ["C", "2i", 0.4238, 0.8211, 0.3276], ["H", "2i", 0.1088, 0.9588, 0.709], ["H", "2i", 0.1312, 0.2263, 0.5357], ["H", "2i", 0.1375, 0.4826, 0.4746], ["H", "2i", 0.1617, 0.8516, 0.4476], ["H", "2i", 0.1946, 0.1296, 0.2548], ["H", "2i", 0.2611, 0.9378, 0.0593], ["H", "2i", 0.2355, 0.7792, 0.7158], ["H", "2i", 0.32, 0.3685, 0.7022], ["H", "2i", 0.3156, 0.41, 0.4595], ["H", "2i", 0.3414, 0.7681, 0.9886], ["H", "2i", 0.3546, 0.2425, 0.8748], ["H", "2i", 0.4005, 0.6071, 0.8904], ["H", "2i", 0.4501, 0.716, 0.581], ["H", "2i", 0.4692, 0.8797, 0.8351], ["H", "2i", 0.4675, 0.3668, 0.2938], ["N", "2i", 0.0151, 0.4136, 0.1283], ["N", "2i", 0.2981, 0.4805, 0.0993], ["N", "2i", 0.4327, 0.0784, 0.6476]], "relaxed_in": "r²SCAN+rVV10", "starting_structure": "a measured one from the Crystallography Open Database"}, "values": {"filled_shells": {"C 2p": {"electrons_per_atom": 2.8, "centre_eV": -5.18, "lower_mark_eV": -9.5, "upper_mark_eV": -1.8}, "H 1s": {"electrons_per_atom": 0.7, "centre_eV": -5.5, "lower_mark_eV": -9.9, "upper_mark_eV": -2.9}, "N 2p": {"electrons_per_atom": 3.4, "centre_eV": -4.44, "lower_mark_eV": -9.0, "upper_mark_eV": -1.4}}, "shares_within_0.3_eV_of_the_valence_band_top_percent": {"C 2p": 69, "N 2p": 28, "H 1s": 2, "the rest": 1}, "shares_within_0.3_eV_of_the_conduction_band_bottom_percent": {"C 2p": 78, "N 2p": 16, "H 1s": 2, "the rest": 4}, "shares_of_the_highest_filled_state_percent": {"C 2p": 71, "N 2p": 26, "H 1s": 2, "the rest": 1}, "shares_of_the_lowest_empty_state_percent": {"C 2p": 77, "N 2p": 15, "H 1s": 2, "the rest": 5}}, "ground_state": {"method": "r²SCAN+rVV10", "program": "our DFT code", "energy_above_hull_meV_per_atom": 178, "magnetic_order": "none"}, "run_times": {"this_property": ["Our DFT code, r²SCAN+rVV10 single point with density of states (70 atoms, 48 k-points, 392-point k-mesh for the density of states): 4.2 min on 16 vCPUs (Intel Xeon)."]}}